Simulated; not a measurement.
{"formula": "Rh3PdSn2", "space_group": "Pmc2_1", "property": "Bader charges", "method": {"name": "r²SCAN, with Bader's analysis of the density", "program": "our DFT code", "known_error": "In our tests on over 100 crystals, our DFT code's and VASP's mean charges of an element differed by 0.01 e in the median, and by about 0.3 e at most, in perchlorates, where our DFT code's match a calculation with all the electrons."}, "notes": ["Sites are numbered by element in the order of the structure's list, and are given only where an element's atoms differ by 0.05 e or more.", "A Bader charge is not an oxidation state: in a salt it's usually smaller, and in an alloy it also counts how the atoms share the space.", "Our own script averages the atoms' charges, and gives any maximum of the density on a bond between two like atoms of a non-metal or metalloid to those atoms.", "Electrons between the atoms, as in an electride, count as an atom's unless the density has a maximum there.", "The values leave out spin–orbit coupling."], "structure": {"cell": {"a": 4.297, "b": 8.004, "c": 5.571}, "sites": [["Rh", "2a", 0, 0.0277, 0], ["Rh", "2a", 0, 0.3202, 0.3592], ["Rh", "2b", 0.5, 0.1804, 0.7101], ["Pd", "2b", 0.5, 0.4733, 0.0726], ["Sn", "2a", 0, 0.3458, 0.8368], ["Sn", "2b", 0.5, 0.1463, 0.2367]], "relaxed_in": "r²SCAN", "starting_structure": "a calculated one from the Alexandria database"}, "values": {"mean_charges_e": {"Rh": -0.45, "Pd": -0.32, "Sn": 0.83}, "charges_of_unlike_sites_e": {"Rh1": -0.37, "Rh2": -0.47, "Rh3": -0.51}, "mean_basin_volumes_Å3": {"Rh": 16.6, "Pd": 16.2, "Sn": 14.9}}, "ground_state": {"method": "r²SCAN", "program": "our DFT code", "energy_above_hull_meV_per_atom": 0, "magnetic_order": "none"}, "run_times": {"this_property": ["Our DFT code, r²SCAN single point with Bader charges (12 atoms, 490 k-points): 25 s on 16 vCPUs (AMD EPYC)."]}}